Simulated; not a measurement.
{"formula": "LiGaAs2O7", "space_group": "C2", "property": "electric field gradients and quadrupole couplings", "method": {"name": "r²SCAN", "program": "dft", "known_error": "In our tests on 74 crystals, 83 quadrupole couplings of various elements lay typically 10% from the measured ones, and within 25% four times in five, though small ones can be far off."}, "notes": ["The gradients are for atoms at rest. Vzz is the tensor's principal value of largest size. A coupling is the size of eQVzz/h, for the isotope's tabulated quadrupole moment Q (Stone, IAEA, INDC(NDS)-0833, 2021). A site's number counts its element's sites in the structure's order.", "The remaining notes are on the crystal's structure and ground state.", "The gap in r²SCAN is typically 20 to 30% too narrow, by our tests."], "values": {"sites": {"Li": {"Vzz_1e21_V_per_m2": 0.196, "asymmetry": 0.71, "isotope": "7Li", "quadrupole_coupling_size_MHz": 0.189, "highest_NQR_line_MHz": 0.102}, "Ga": {"Vzz_1e21_V_per_m2": 1.59, "asymmetry": 0.16, "isotope": "69Ga", "quadrupole_coupling_size_MHz": 6.59, "highest_NQR_line_MHz": 3.31}, "As": {"Vzz_1e21_V_per_m2": 11.8, "asymmetry": 0.18, "Vzz_axis": "towards a neighbouring O", "isotope": "75As", "quadrupole_coupling_size_MHz": 89.1, "highest_NQR_line_MHz": 44.8}, "O1": {"Vzz_1e21_V_per_m2": 14.8, "asymmetry": 0.59, "isotope": "17O", "quadrupole_coupling_size_MHz": 9.15, "highest_NQR_line_MHz": 2.59}, "O2": {"Vzz_1e21_V_per_m2": 14.0, "asymmetry": 0.37, "isotope": "17O", "quadrupole_coupling_size_MHz": 8.67, "highest_NQR_line_MHz": 2.54}, "O3": {"Vzz_1e21_V_per_m2": 15.5, "asymmetry": 0.15, "isotope": "17O", "quadrupole_coupling_size_MHz": 9.6, "highest_NQR_line_MHz": 2.87}, "O4": {"Vzz_1e21_V_per_m2": 14.6, "asymmetry": 0.39, "isotope": "17O", "quadrupole_coupling_size_MHz": 9.07, "highest_NQR_line_MHz": 2.64}}}, "structure": {"cell": {"a": 6.654, "b": 8.191, "c": 4.703, "beta": 104.17}, "sites": [["Li", "2a", 0, 0, 0], ["Ga", "2a", 0, 0.3752, 0], ["As", "4c", 0.2151, 0.7152, 0.4065], ["O", "2b", 0, 0.8014, 0.5], ["O", "4c", 0.1067, 0.1946, 0.2736], ["O", "4c", 0.1631, 0.5308, 0.2633], ["O", "4c", 0.25, 0.3578, 0.8336]], "relaxed_in": "r²SCAN", "starting_structure": "a calculated one from the Materials Project"}, "ground_state": {"method": "r²SCAN", "program": "dft", "energy_above_hull_meV_per_atom": 0, "magnetic_order": "none"}, "notes_on_the_results": {"notes": ["By Löwdin's projections, As's p orbital along the axis of Vzz holds 0.65 electrons, and the two across it 0.66 each on average. These counts move charge from anions to cations, so they compare only between sites with like neighbours, and to about 0.03 electron. In our tests an imbalance of under 0.2 electron followed the gradient poorly."]}, "run_times": {"this_property": ["r²SCAN single point with electric field gradients (11 atoms, 324 k-points): 22 s on 4 vCPUs (AMD EPYC).", "r²SCAN single point (11 atoms, 324 k-points): 31 s on 4 vCPUs (AMD EPYC).", "Together these used 3.5 vCPU-minutes."]}}